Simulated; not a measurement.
{"formula": "TlAgTiTe3", "space_group": "P2_1/m", "property": "Bader charges", "method": {"name": "r²SCAN+rVV10, with Bader's analysis of the density", "program": "our DFT code", "known_error": "In our tests on over 100 crystals, our DFT code's and VASP's mean charges of an element differed by 0.01 e in the median, and by about 0.3 e at most, in perchlorates, where our DFT code's match a calculation with all the electrons."}, "notes": ["Sites are numbered by element in the order of the structure's list, and are given only where an element's atoms differ by 0.05 e or more.", "A Bader charge is not an oxidation state: in a salt it's usually smaller, and in an alloy it also counts how the atoms share the space.", "Our own script averages the atoms' charges, and gives any maximum of the density on a bond between two like atoms of a non-metal or metalloid to those atoms.", "The values leave out spin–orbit coupling.", "The remaining notes are on the crystal's structure and ground state.", "r²SCAN+rVV10 puts Cu's and Ag's filled d levels too high, so such a compound's gap is typically 0.6 to 1.1 eV too narrow, and can close."], "structure": {"cell": {"a": 8.477, "b": 4.037, "c": 10.408, "beta": 109.75}, "sites": [["Tl", "2e", 0.241, 0.25, 0.2165], ["Ag", "2e", 0.4322, 0.25, 0.8975], ["Ti", "2e", 0.7982, 0.25, 0.33], ["Te", "2e", 0.4108, 0.25, 0.6296], ["Te", "2e", 0.7831, 0.25, 0.0652], ["Te", "2e", 0.9523, 0.25, 0.621]], "relaxed_in": "r²SCAN+rVV10", "starting_structure": "a calculated one, made by putting other elements into a structure from the Materials Project or the Crystallography Open Database and relaxing it with the learned potential PET-OMat"}, "values": {"mean_charges_e": {"Tl": 0.5, "Ag": 0.04, "Ti": 1.51, "Te": -0.68}, "charges_of_unlike_sites_e": {"Te1": -0.71, "Te2": -0.56, "Te3": -0.78}, "mean_basin_volumes_Å3": {"Tl": 29.9, "Ag": 20.1, "Ti": 11.2, "Te": 35.5}}, "ground_state": {"method": "r²SCAN+rVV10", "program": "our DFT code", "energy_above_hull_meV_per_atom": 6, "magnetic_order": "none"}, "run_times": {"this_property": ["Our DFT code, r²SCAN+rVV10 single point with Bader charges (12 atoms, 120 k-points): 21 s on 16 vCPUs (Intel Xeon)."]}}